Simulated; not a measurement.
{"fragment": "CH2OH", "formula": "CH3O", "covered_by": "F*, 4 in the cell, or 3.9 a nm²", "face": "Ir(111)", "about": "Part of a network of reactions for the thermal atomic layer deposition of Ir on itself. The slab was cut from the crystal at rev-vdW-DF2's lattice (a = 3.859 Å), and is 11.1 Å thick, with its lowest 67% of atoms held. In rev-vdW-DF2's tests of this slab with Cl, CO and an adatom, a finer k-mesh than the energies' moved an energy of adsorption by up to 0.02 eV (1.0%), a wider cell (where the site was the same) by 0.05 eV (2.3%), and more held layers by 0.06 eV (2.9%), where the percentages are of those energies' mean size.", "method": "Plane-wave PAW DFT in our DFT code. rev-vdW-DF2 made the structures and vibrations, from starts that learned potentials proposed, and r²SCAN+rVV10, optB88-vdW and RPBE are single points on those structures. optB88-vdW is close kin to rev-vdW-DF2, so their agreement shows little. RPBE has no dispersion, so it binds large fragments too weakly, to the slab and to each other. A star marks what is adsorbed. Energies are electronic, with no zero-point energy unless they say so. PET-MAD ran with D3 dispersion. The slab is Ir96, with its lowest 64 atoms held, in a cell of 1.03 nm² by 27.5 Å, with a dipole correction. Its k-mesh is 2×2 shifted for structures and 3×3 shifted for energies, which are extrapolated from a Gaussian smearing of 0.2 eV. Each energy had a search for lower electronic states. rev-vdW-DF2's also tested for a magnet, and the other methods have spin only where it found one. In a bond or a structure the slab's atoms are marked (s) and the layer's (l), and z is from the slab's highest atom under the layer alone. Atoms count as bonded within 1.22 times the sum of their covalent radii plus 0.1 Å, and hollows of different stacking aren't told apart. Wavenumbers are with the slab held still, so by the reduced mass the stretch of a bond to one of its atoms is too low, by up to about half where that atom is much the lighter. The layer is held still too, so the stretch of a heavy atom's bond to one of its light atoms can be several times too low. The layer's copies are spectators, and whatever the equation names is added to them. Every structure has that same count, which stay whole on the slab but are arranged anew, and its energy is taken against the layer alone, as its own search arranged it, which needn't be the lowest way. What is added can squeeze the spectators into the rest of a small cell, which can cost more than on a wide face at this coverage. Only a metal atom that is added, bare or in a complex, may bond to spectators, and not if one of its ligands is their like. Any other bond to one counts as another species, and so as another step. Whether such a layer would form, or last at a process's temperature, isn't tested here.", "the_layer_alone_in_rev-vdW-DF2": {"copies_by_their_bonds": {"F to 1 Ir": 4}}, "known_errors": ["Against 9 binding energies of H, O and small molecules on Ru, Rh and Ir, derived from measurements, the mean absolute error was 0.33 eV (29% of the mean size) in rev-vdW-DF2, 0.49 (43%) in r²SCAN+rVV10, 0.33 (29%) in optB88-vdW and 0.29 (25%) in RPBE. In rev-vdW-DF2, all of them were too strong. RPBE's error is mostly that of NH₃ and two alkanes, which it binds too weakly or not at all. In rev-vdW-DF2, 7 differences between them of over 0.2 eV (0.61 on average) were 25% off, and 100% had the right sign. So rev-vdW-DF2 missed our pass mark (0.2 eV and 25%, with differences under 50% off and 85% right in sign). Trends between faces are barely tested. No measured case had a halogen, a precursor or a large ligand, or was on Mo or a compound.", "That check is of clean faces. Among spectators only two values were checked, water's binding among O on Ru and CO's barrier to burning among O on Rh (with 0.44 of a layer, against the measured 0.5), and the mean absolute error was 0.18 eV (20% of the mean size) in rev-vdW-DF2, 0.33 (37%) in r²SCAN+rVV10, 0.18 (21%) in optB88-vdW and 0.27 (30%) in RPBE. These are too few for a pass.", "A lower arrangement may exist. A fragment that is no step's reactant has seldom had such a start.", "Of 161 random states and tops on covered faces, a search twice as long from another seed found one lower by over 0.1 eV for 29 (18%), by 1.12 eV at most, and only a higher one for 25. It found one for 1 of the 2 that had none.", "In 14 random cases with no spin in the narrower cells, VASP's r²SCAN+rVV10 gave the saddles' heights over their two ends within 0.008 eV of this program's on average (1.0% of their mean size), and 0.04 eV at worst."], "search": "The learned potential PET-MAD relaxed 56 starts, and then 32 changes to the lowest. Some were set aside, as it bonded to a spectator (2 starts). Another learned potential relaxed the lowest again. DFT relaxed 4 of the proposed structures.", "reaction": "CH4(g) + H2O(g) → CH2OH* + 1.5 H2(g)", "its_energy_eV": {"covered": {"rev-vdW-DF2": 0.09, "r²SCAN+rVV10": -0.04, "optB88-vdW": 0.07, "RPBE": 1.12, "range": "1.16 eV, 352% of their mean size (0.13 eV without RPBE)", "signs": "differ"}, "clean": {"rev-vdW-DF2": 0.74, "r²SCAN+rVV10": 0.68, "optB88-vdW": 0.73, "RPBE": 1.61}}, "rise_from_the_clean_face_eV": {"rev-vdW-DF2": -0.66, "r²SCAN+rVV10": -0.72, "optB88-vdW": -0.67, "RPBE": -0.49, "range": "0.23 eV, 36% of their mean size (0.06 eV without RPBE)", "signs": "agree"}, "in_rev-vdW-DF2": {"bonded": "C to 1 Ir; O to 1 Ir", "bonded_on_the_clean_face": "C to 1 Ir; O to 1 Ir", "bonds_to_the_slab_Å": {"C1–Ir(s)": [2.11], "O4–Ir(s)": [2.17]}, "own_bonds_Å": {"C1–H2": 1.1, "C1–H3": 1.1, "C1–O4": 1.46, "O4–H5": 1.01}, "bader_charge_e": 0.08, "bader_charges_e": {"C1": 0.28, "H2": 0.09, "H3": 0.06, "O4": -0.99, "H5": 0.64}, "work_function_eV": {"the_layer_alone": 6.85, "with_it": 6.28}, "wavenumbers_cm-1": "193 203 251 365 541 701 829 925 1123 1170 1295 1388 2961 3045 3090", "to_the_nearest_spectators_Å": ["H5–F(l) 1.68", "H5–F(l) 2.24", "H3–F(l) 3.50"], "structure_Å": "C1 0.00 0.00 2.05; H2 -0.40 0.82 2.66; H3 0.95 -0.39 2.44; O4 -0.95 -1.11 2.07; H5 -1.85 -0.69 2.27; Ir(s) 0.19 0.68 0.06; Ir(s) -1.15 -1.69 -0.01; F(l) -2.64 0.76 1.96; F(l) -3.79 -1.74 1.94; F(l) 4.15 -1.72 1.93"}, "run_times": ["a search for a fragment's layers with the learned potential PET-MAD (118 atoms): 2,085 s on 16 vCPUs (AMD EPYC).", "anneals by molecular dynamics, and relaxations with a learned potential, and not DFT (100 atoms): 118 s on one shared H100.", "relaxations with a learned potential, and not DFT, 2 runs (100 to 105 atoms): 1 s each on one shared H100.", "rev-vdW-DF2 relaxation of a slab in our DFT code, 8 runs (100 to 105 atoms): 71 to 590 s each on 16 vCPUs (AMD EPYC, Intel Xeon).", "rev-vdW-DF2 single point on a slab in our DFT code, with a search for lower electronic states, 3 runs (100 to 105 atoms): 67 to 484 s each on 16 vCPUs (AMD EPYC, Intel Xeon).", "a search for a fragment's poses with the learned potential PET-MAD (101 atoms): 215 s on 16 vCPUs (AMD EPYC).", "a search for a fragment's poses among spectators with the learned potential PET-MAD (105 atoms): 227 s on 16 vCPUs (AMD EPYC).", "r²SCAN+rVV10 single point on a slab in our DFT code, with a search for lower electronic states, 2 runs (100 to 105 atoms): 230 to 252 s each on 16 vCPUs (AMD EPYC).", "optB88-vdW single point on a slab in our DFT code, with a search for lower electronic states, 2 runs (100 to 105 atoms): 64 to 161 s each on 16 vCPUs (AMD EPYC).", "RPBE single point on a slab in our DFT code, with a search for lower electronic states, 2 runs (100 to 105 atoms): 48 to 67 s each on 16 vCPUs (AMD EPYC).", "rev-vdW-DF2 force constants of an adsorbate by finite differences in our DFT code (105 atoms): 1,006 s on 16 vCPUs (AMD EPYC)."]}